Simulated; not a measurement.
{"formula": "Li2NiO3", "space_group": "C2/m", "property": "refractive index and optical absorption", "method": {"name": "r²SCAN+U by independent particles, moved to HSE06's gap, without excitons, local fields, phonons or spin–orbit coupling", "program": "dft"}, "notes": ["The onsets share the error of HSE06's gap. In our tests on eight compounds of Cr, Fe, Co or Ni without moments, HSE06's gap was always wider than the measured one, by 0.5 to 2.3 eV, about as much as it lay above plain r²SCAN's.", "Coordinates of k are in the reciprocal axes of the conventional cell.", "The remaining notes are on the crystal's structure and ground state.", "In a compound of low-spin Fe, Co or Ni without moments, the gap in r²SCAN+U can be too wide as well as too narrow."], "caution": "Some of these results are doubtful; see the notes after them.", "values": {"refractive_index_at_long_wavelengths": 2.53, "electronic_permittivity": 6.4, "refractive_index_at_589_nm": 2.77, "refractive_index_at_589_nm_by_polarisation": {"perpendicular to the ab plane": 2.57, "along b": 2.85, "along a": 2.87}, "birefringence_at_long_wavelengths": 0.229, "birefringence_at_589_nm": 0.297, "abbe_number": 7.8, "onset_of_direct_absorption_at_1_per_μm_eV": 3.22, "onset_above_band_gap_eV": 0.34, "onset_of_direct_absorption_at_10_per_μm_eV": 3.28, "direct_absorption_at_589_nm_per_μm": 0, "efficiency_of_an_ideal_solar_cell_0.5_μm_thick_by_direct_absorption_percent": 2.5}, "structure": {"cell": {"a": 4.838, "b": 8.369, "c": 4.943, "beta": 109.28}, "sites": [["Li", "2a", 0, 0, 0], ["Li", "2d", 0, 0.5, 0.5], ["Li", "4g", 0, 0.3374, 0], ["Ni", "4h", 0, 0.1669, 0.5], ["O", "4i", 0.2185, 0, 0.725], ["O", "8j", 0.2469, 0.1787, 0.2781]], "relaxed_in": "r²SCAN+U (U = 2.4 eV on Ni)", "starting_structure": "a calculated one from the Materials Project"}, "ground_state": {"method": "r²SCAN+U", "program": "dft", "energy_above_hull_meV_per_atom": 0, "magnetic_order": "none"}, "notes_on_the_results": {"notes": ["The shift to HSE06's gap, of 1.24 eV, is probably set by d or f levels. It would then be false for the other transitions, and this spectrum far from the real one.", "Every transition is moved up by 1.24 eV, which makes the least direct gap 3.17 eV, as in HSE06. The band gap in HSE06 is 2.88 eV, and without phonons nothing is absorbed between the two.", "The transition across r²SCAN+U's least direct gap, at a point near k = (0.29, 1, −0.35), is weak: its Kane energy 2|p|²/m is 0.01 eV, as a mean over polarisations. The first transition at that point whose mean Kane energy is 1 eV or more lies 2.36 eV higher.", "The polarisations' onsets lie close together: their spread, from where one reaches 1 per μm to where all do, is 0.04 eV.", "Up to 10 eV, the mean ε₂, smoothed, has peaks of 14 at 4.1 eV, 13 at 5.2 eV and 2.5 at 7.8 eV.", "Sunlight (AM1.5G) offers 2.6 mA/cm² above the band gap of 2.88 eV, of which a film 500 nm thick on a mirror, with no reflection at its front, absorbs 1.0 by direct transitions. With only the radiative loss of a perfect absorber with that gap, a film's efficiency would be 2.5%.", "If this gap lies between the filled and the empty d levels of Ni, HSE06 may overstate it, since in pyrite it sets such levels over 1 eV farther apart than GW does (Zhang and Jiang, 2021, Front. Chem. 9, 747972). The onsets would then be too high, and the index too low."], "on_the_method": {"known_error": "In our test on pyrite, in which so large a shift was set by d levels, this method put the edge of absorption over 1 eV too high."}}, "run_times": {"this_property": ["HSE06 single point with band energies (12 atoms, 96 k-points, bands at 10 k-points): 15 s on 16 vCPUs (AMD EPYC).", "r²SCAN+U single point with independent-particle optics, 2 runs (12 atoms, 448 k-points): 28 s (1 k-point for the optics, 26 empty bands) and 5.8 min (37 empty bands) on 4 vCPUs (AMD EPYC).", "Together these used 29 vCPU-minutes."]}}